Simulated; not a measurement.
{"formula": "Rb2U3OsO12", "space_group": "C2/m", "property": "relaxed structure and formation energy", "method": {"name": "r²SCAN", "program": "dft", "known_error": "On compounds of Pa to Cm in our tests, with or without rVV10, it missed over 50 measured formation enthalpies by 0.07 to 0.08 eV per atom and 147 volumes by 2.2% on average. Its competing phases and elements may have used any of our builds. Put on one zero, their energies agreed within 0.13 meV per atom in nine of ten, but about one magnetic run in fifty ended in another state."}, "notes": ["A learned potential took the relaxation's first steps, and DFT finished it. No distortion of lower symmetry was looked for, except any that an order of spins or orbitals brings, so the crystal may be unstable against one.", "The values with spin–orbit coupling rest on a further run, with no atom moved and the spins started along c. All the others leave it out. With Pa to Cm we haven't tested the coupling's effect on the formation energy against measurement, and it can differ much between functionals and between programs.", "The hull is built from a list of measured and predicted phases of these elements, in the same method. Most of those were relaxed by a learned potential and then loosely by DFT, which in a few left the potential's cell as it was.", "In our tests the cohesive energies of 22 transition metals missed by 0.4 eV per atom on average, and a compound carries its elements' errors in proportion.", "In our tests the cohesive energies of Th to Cm missed by up to 1 eV per atom.", "A label such as U1 counts that element's sites, in the structure's order.", "The formation energy is relative to bcc Rb, α-U, hcp Os and O₂ molecules.", "Our list of phases has no other structure of this formula, so none was compared.", "A partly filled 5f shell has several states in r²SCAN, and a calculation can end in one that is up to 0.1 eV per atom above the lowest, with another gap and another ranking of the magnetic orders. An order of the 5f electrons can distort a crystal far more here than it really does: in our tests it strained a cubic one by 3.5%.", "The moments on uranium are the spins alone, without the orbital moment, which opposes the spin and is usually as large or larger. The real moments on uranium, and their order, may be quite different, or they may vanish.", "Uranium has no stable isotope, so this crystal is radioactive.", "Its band edges weren't searched for again with spin–orbit coupling, so its gap with that may be too wide. Its two gaps alone don't show whether spin–orbit coupling has inverted the bands.", "With spin–orbit coupling a gap in r²SCAN is usually too narrow, unless the bands are inverted, so it needn't be nearer the real one than the gap without.", "The magnetic orders were compared without spin–orbit coupling, which is strong on Os, and can change which is lowest.", "r²SCAN can choose the wrong magnetic order, or give one to a crystal that really has none."], "structure": {"cell": {"a": 13.035, "b": 7.901, "c": 7.551, "beta": 123.11}, "sites": [["Rb", "4i", 0.3491, 0, 0.0873], ["U", "2a", 0, 0, 0], ["U", "4f", 0.25, 0.25, 0.5], ["Os", "2c", 0, 0, 0.5], ["O", "4i", 0.0624, 0, 0.7988], ["O", "4i", 0.3186, 0, 0.5601], ["O", "8j", 0.1179, 0.1747, 0.5554], ["O", "8j", 0.1353, 0.1961, 0.1834]], "relaxed_in": "r²SCAN", "before_relaxation": {"source": "a calculated one from the Alexandria database", "space_group": "R-3m", "cell": {"a": 7.907, "c": 18.32}, "sites": [["Rb", "6c", 0, 0, 0.3723], ["U", "9d", 0.5, 0, 0.5], ["Os", "3a", 0, 0, 0], ["O", "18h", 0.1185, 0.8815, 0.9388], ["O", "18h", 0.1279, 0.8721, 0.1941]]}}, "values": {"formation_energy_eV_per_atom": -2.734, "energy_above_hull_meV_per_atom": 38, "cohesive_energy_eV_per_atom": 6.07, "band_gap_eV": 0.42, "gap_is_direct": true, "least_direct_gap_eV": 0.42, "density_g_per_cm3": 6.46, "volume_Å3_per_atom": 18.1, "magnetic_order": "antiferromagnetic", "kind_of_order_is_decided_in_this_method": true, "net_moment_μB_per_formula_unit": 0.0, "formation_energy_with_spin_orbit_eV_per_atom": -2.774, "band_gap_with_spin_orbit_eV": 0.19, "dimensions_of_bonding": 3, "is_polar": false, "nearest_neighbours_Å": {"Os–O": 1.93, "U–O": 2.06, "Rb–O": 3.13}, "neighbours": {"Rb": "12 O at 3.13 to 3.80 Å [4 more O at 4.07 to 4.15 Å]", "U1": "6 O (2 at 2.08 and 4 at 2.18 Å) [UO₆ octahedron]", "U2": "6 O (2 at 2.06, 2 at 2.07 and 2 at 2.11 Å) [UO₆ octahedron]", "Os": "6 O (4 at 1.93 and 2 at 1.94 Å) [OsO₆ octahedron]", "O1": "1 Os at 1.94 Å, 1 U at 2.08 Å and 1 Rb at 3.13 Å", "O2": "2 U at 2.11 Å (138° apart) and 1 Rb at 3.64 Å", "O3": "1 Os at 1.93 Å, 1 U at 2.07 Å and 1 Rb at 3.58 Å", "O4": "2 U at 2.06 and 2.18 Å (135° apart) and 2 Rb at 3.23 and 3.59 Å"}, "shortest_distances_of_other_pairs_Å": {"U–Os": 3.78, "U–U": 3.92}, "lowest_mixture_of_other_formulas": [{"formula": "Rb2U2O7", "space_group": "Imma", "share_of_atoms": 0.611, "formation_energy_eV_per_atom": -3.064, "structure_is_by_analogy": true}, {"formula": "U3O8", "space_group": "Cmcm", "share_of_atoms": 0.204, "formation_energy_eV_per_atom": -3.439}, {"formula": "Os2O5", "space_group": "C2/c", "share_of_atoms": 0.13, "formation_energy_eV_per_atom": -1.088, "structure_is_from": "OQMD"}, {"formula": "OsO2", "space_group": "P4_2/mnm", "share_of_atoms": 0.056, "formation_energy_eV_per_atom": -1.048, "structure_is_from": "the Materials Project"}], "energy_above_that_mixture_meV_per_atom": 38}, "notes_on_the_results": {"notes": ["The crystal's relaxation began in space group R-3m with 18 atoms in the primitive cell, and didn't keep that symmetry.", "Through its 6 O, each U shares corners with 4 U (U–O–U 135 to 138°) and 2 Os. Through its 6 O, Os shares corners with 6 U. That count leaves out Rb.", "The Rb₂U₂O₇ in the mixture lies 12 meV per atom below a measured form, which is in space group P2_1/c (COD 1529012).", "The starting structure's symmetry leaves electrons in a partly filled degenerate level, so strains that split it were tried too, and led to this state.", "Its gap is called direct or indirect in the zone of the magnetic cell, which is twice as large as the crystal's primitive cell and folds its bands. r²SCAN puts the filled 5f levels of uranium too high and the empty ones too low, so the real gap may be much wider than r²SCAN's, as it was by 1.5 to 2 eV in our tests of three dioxides."]}, "run_times": {"relaxation_and_ground_state": ["The learned potential PET-OMat, first guess at the structure, which DFT may not use (18 atoms): 10 s on 4 vCPUs (AMD EPYC).", "r²SCAN single point, 4 runs (18 atoms): from 18 s (108 k-points, light settings) to 30 s (98 k-points, spin-polarised, light settings) on 4 vCPUs (Intel Xeon), summing to 97 s.", "r²SCAN single point, 18 runs (spin-polarised): from 11 s (18 atoms, 108 k-points, light settings) to 2.0 min (36 atoms, 64 k-points) on 16 vCPUs (Intel Xeon), summing to 9.8 min.", "r²SCAN relaxation, 6 runs (spin-polarised): from 2.1 min (18 atoms, 60 k-points, 6 steps) to 29 min (36 atoms, 75 k-points, 15 steps) on 16 vCPUs (Intel Xeon), summing to 52 min.", "r²SCAN single point with band energies, 4 runs (36 atoms, spin-polarised): from 61 s (64 k-points, bands at 45 k-points) to 3.9 min (64 k-points, bands at 144 k-points) on 16 vCPUs, summing to 8.2 min.", "r²SCAN+SOC single point with band energies (36 atoms, 24 k-points, bands at 13 k-points): 2.8 min on 16 vCPUs (Intel Xeon).", "Together these used 19 vCPU-hours."]}}